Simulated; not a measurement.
{"formula": "Ca3Ni8In", "space_group": "R3m", "property": "magnetic ground state among collinear orders", "method": {"name": "r²SCAN", "program": "dft", "known_error": "On metals of V to Ni other than oxides and halides in our tests, it told rightly whether a magnet has a net moment or is an antiferromagnet in 82 of 96, made strong magnets' net moments 14% too large on average, and gave moments to 13 of 22 that have no magnetic order. Its competing phases and elements may have used any of our builds. Put on one zero, their energies agreed within 0.13 meV per atom in nine of ten, but about one magnetic run in fifty ended in another state."}, "notes": ["The moments are spins alone, and a site's is that within a sphere whose radius is about 0.4 of its atom's shortest bond.", "A label such as Ca3 counts that element's sites, in the structure's order.", "Moments that are too large can reverse the polarisation's sign, as they do in iron.", "In our tests r²SCAN made most magnetic metals' net moments too large, a few by over half. A weak moment can be several times too large, and even a large one may not be real."], "caution": "Some of these results are doubtful; see the notes after them.", "values": {"magnetic_order": "ferromagnetic", "kind_of_order_is_decided_in_this_method": false, "net_moment_μB_per_formula_unit": 1.23, "magnetisation_T": 0.082, "site_moments_μB": {"Ca3": -0.03, "Ni1": 0.21, "Ni2": 0.19, "Ni3": 0.19, "Ni4": 0.23}, "spin_polarisation_at_fermi_level_percent": -22, "list_of_orders": [{"order": "parallel spins", "energy_meV_per_magnetic_atom": 0}, {"order": "no moments", "energy_meV_per_magnetic_atom": 3.6}]}, "structure": {"cell": {"a": 4.975, "c": 24.502}, "sites": [["Ca", "3a", 0, 0, 0], ["Ca", "3a", 0, 0, 0.1263], ["Ca", "3a", 0, 0, 0.5025], ["Ni", "3a", 0, 0, 0.3131], ["Ni", "3a", 0, 0, 0.8136], ["Ni", "9b", 0.1652, 0.8348, 0.8989], ["Ni", "9b", 0.1697, 0.8303, 0.395], ["In", "3a", 0, 0, 0.6256]], "relaxed_in": "r²SCAN", "starting_structure": "a calculated one from the Alexandria database"}, "ground_state": {"method": "r²SCAN", "program": "dft", "energy_above_hull_meV_per_atom": 29}, "notes_on_the_results": {"notes": ["By their coarse meshes of k-points, the list's energies can be several meV off.", "The polarisation is averaged over about 0.1 eV, and is negative since it favours the minority spin.", "The magnetic order is undecided, since the lowest states are too close to rank with confidence. One of them has no moments, and the values are for another. DFT often gives a metal weak moments that the real one lacks, so this one's may not be real.", "This is the lowest state found from seven collinear starts. The list's distances and energies, per Ni, are from rougher runs with fewer k-points, on the structure relaxed from parallel spins. With the full k-points, and relaxed only where that promised a gain, the best other state lies 1.2 meV per Ni higher."]}}